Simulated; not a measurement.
{"formula": "Cs2ReOCl5", "space_group": "I4mm", "property": "orbital make-up of the electronic states", "method": {"name": "r²SCAN+rVV10, with Löwdin's projections of the states", "program": "our DFT code", "known_error": "In our tests on 61 crystals, our DFT code and VASP agreed within 0.05 eV on a centre and 1 point on a share nine times in ten, but another choice of orbitals often changes a share by 10 to 60% of itself, and typically moves a centre by 0.1 eV, or by 0.3 for an early metal's d and 0.7 for a metal's p."}, "notes": ["Our DFT code projects the states on free atoms' orbitals, made orthogonal by Löwdin's method, and our own script averages over energy, so counts and shares are approximate.", "A shell's centre is the mean energy of the middle 80% of its filled states, over all its element's atoms, and its marks are the means around their 10% and 90% points. Its count includes its share of the bonds, so a formally empty shell has one too.", "What a shell has below the lowest energy that is counted, as in the 2s bands of N, O and F, is left out, so its count can be short.", "Energies are from the valence-band top, and states are counted down to −12 eV, or −17 for Cs 5p. A shell may have gaps between its marks, so its centre is a mean and needn't be a level. Weight in a distant band can pull a mark far out, and the centre too.", "The shares of the highest filled and the lowest empty state are means over any states that are degenerate with them. Those within 0.3 eV can differ, since a flatter band nearby can outweigh that state.", "The rest of the states lies in shells that aren't named, such as most elements' outer s, or in no orbital, as between the atoms. Most metals' empty p shells aren't projected on, so their neighbours' counts and shares take in part of that weight.", "The empty d shell of Cs isn't projected on, so the other atoms' shares take in part of that weight.", "These states are calculated without spin–orbit coupling, which would split Cs 5p and Re 5d."], "caution": "The crystal's structure or ground state is in some doubt; see the notes after the results.", "values": {"filled_shells": {"Cs 5p": {"electrons_per_atom": 6.0, "centre_eV": -7.77, "lower_mark_eV": -7.9, "upper_mark_eV": -7.1}, "Re 5d": {"electrons_per_atom": 4.7, "centre_eV": -4.31, "lower_mark_eV": -6.5, "upper_mark_eV": -0.1}, "O 2p": {"electrons_per_atom": 4.5, "centre_eV": -5.78, "lower_mark_eV": -6.7, "upper_mark_eV": -3.3}, "Cl 3p": {"electrons_per_atom": 5.5, "centre_eV": -3.31, "lower_mark_eV": -5.3, "upper_mark_eV": -2.2}}, "shares_within_0.3_eV_of_the_valence_band_top_percent": {"Re 5d": 66, "Cl 3p": 32, "the rest": 3}, "shares_within_0.3_eV_of_the_conduction_band_bottom_percent": {"Re 5d": 60, "O 2p": 24, "Cl 3p": 11, "the rest": 4}, "shares_of_the_highest_filled_state_percent": {"Re 5d": 65, "Cl 3p": 34, "the rest": 1}, "shares_of_the_lowest_empty_state_percent": {"Re 5d": 61, "O 2p": 25, "Cl 3p": 8, "the rest": 7}}, "structure": {"cell": {"a": 7.2, "c": 9.873}, "sites": [["Cs", "4b", 0, 0.5, 0], ["Re", "2a", 0, 0, 0.2285], ["O", "2a", 0, 0, 0.0587], ["Cl", "2a", 0, 0, 0.4798], ["Cl", "8c", 0.2336, 0.2336, 0.25]], "relaxed_in": "r²SCAN+rVV10", "starting_structure": "a calculated one from the Alexandria database"}, "ground_state": {"method": "r²SCAN+rVV10", "program": "our DFT code", "energy_above_hull_meV_per_atom": 51, "magnetic_order": "none"}, "notes_on_the_results": {"notes": ["The highest energy at which Cs 5p holds most of the states is −7.57 eV, and the next band begins 0.80 eV above that.", "The remaining notes are on the crystal's structure and ground state.", "At its size, the gap in r²SCAN+rVV10 is typically 20 to 40% too narrow, by our tests, and can be under half the real one."]}, "run_times": {"this_property": ["Our DFT code, r²SCAN+rVV10 single point with density of states (9 atoms, 6×6×6 k-mesh, 11×11×11 k-mesh for the density of states): 44 s on 16 vCPUs (Intel Xeon)."]}}